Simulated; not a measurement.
{"molecule": "BMe3(NH3)", "what": "The cross section and rate for the ionisation of amminetrimethylboron by electrons, with its polarisability, in the gas", "formula": "C3H12BN", "ligands": {"Me": "methyl", "NH3": "ammine"}, "about": "Each species is calculated as one molecule in vacuum, in its lowest form found. Molecules are chosen to fill series, and some have never been made.", "series": ["The ions of MMe3(NH3), in the gas", "The ions of B(NH3)X3, in the gas", "The ions of BMe3L (L neutral), in the gas", "The ions of BMeₙ(NH3), in the gas"], "method": {"structure": "The lowest form found of the neutral, a singlet, from starts that the learned potential OrbMol-v2 proposed. It was relaxed in ωB97X-D3(BJ), in PySCF.", "cross_section": "The binary-encounter-Bethe (BEB) model of Kim and Rudd (Phys. Rev. A 50, 3954), a formula with no fitted constant, on the binding and kinetic energies of Hartree–Fock orbitals from PySCF 2.15.1. Those are in def2-TZVP. The level with the largest share (100%) of the orbital that ωB97X-D3(BJ)'s ion lacks is moved to ωB97M-V's vertical ionisation energy, as is any that lies above that, and the others keep Hartree–Fock's energies, which are often too deep. The rates depend strongly on those levels, so they're rougher than the peak. It's the total over all the ions that a collision gives, but leaves out excitation followed by autoionisation. Orbitals of like energies are listed together.", "on_G₀W₀'s_levels": "The same sum, on ωB97X-D3(BJ)'s orbitals in that basis, with their binding energies from PySCF's G₀W₀ (density-fitted, by analytic continuation), and with no level moved. Each estimates a band of the photoelectron spectrum, without spin–orbit coupling, though beyond about 20 eV a real band often breaks up into satellites. Levels that DFT puts deeper than 40 eV only keep DFT's energies, and are marked so. A level's make-up is Löwdin's, in the free atoms' orbitals.", "dipole_and_polarisability": "ωB97M-V without its VV10 term, in PySCF, with all electrons in x2c-TZVPPall and diffuse functions. The polarisability is the electronic part alone, from the dipole in small static fields."}, "checks_against_measurements": ["On 13 measured peak cross sections of main-group molecules (etchants, CO2 and halides of Si, Ga, Ge and Sn), BEB on Hartree–Fock's levels is off by a mean of 1.54 Å² (20.6%), and it misses the limits that were set beforehand (20% in values, 50% in their differences, and 85% of those with the right sign). Its mean signed error is -9.8%, and its largest is 3.71 Å². Its differences between related molecules are 38% off, and 10 of the 11 that are clearly not zero have the right sign. On those 13, BEB on G₀W₀'s levels is off by 22.7%, and misses the limits too. On 7 more (alcohols, oxides of nitrogen and C2H2), which are too few to judge, the two are off by 12.5% and 20.6%, or 16.1% and 19.5% with a rough value for SiMe4.", "The rates, and the cross sections away from the peak, aren't checked.", "On 240 measured photoelectron bands up to 20 eV, of 50 small closed-shell molecules with no metal (matched in order), G₀W₀ is off by a mean of 0.24 eV (1.6%) and at most 1.0 eV, which passes the limit of 3% that was set beforehand. On 58 measured first bands of closed shells, many with heavy atoms, G₀W₀ is off by a mean of 0.15 eV (1.3%) and at most 0.5 eV, which passes the limit of 3% that was set beforehand. Radicals' aren't checked.", "On 16 measured polarisabilities (of hydrides, halides, three metallocenes and OsO4), ωB97M-V is off by a mean of 0.31 Å³ (3.6%), which passes the limit of 6% that was set beforehand, as do its trends. It had no case like this one, so this counts as unchecked."], "vertical_ionisation_energy_eV": {"ωB97M-V": 9.59, "PBE0-D3(BJ)": 9.35, "r²SCAN-D4": 9.18, "B2GP-PLYP-D3(BJ)": 9.59, "CCSD(T)": 9.75}, "Hartree–Fock_orbitals_[binding_eV,kinetic_eV,electrons]": [[10.7, 32.1, 4, "moved to the ionisation energy"], [12.4, 36.8, 2], [13.0, 26.9, 2], [13.4, 26.2, 4], [14.4, 24.2, 4], [15.0, 25.3, 2], [17.9, 35.5, 2], [19.5, 36.3, 4], [24.0, 33.0, 4], [25.5, 31.8, 2], [33.8, 49.0, 2], [205.0, 296.7, 2], [303.7, 435.9, 6], [425.3, 601.8, 2]], "BEB_cross_section_Å²": {"10 eV": 0.117, "12 eV": 0.718, "15 eV": 2.18, "20 eV": 5.48, "30 eV": 10.3, "50 eV": 14.1, "70 eV": 14.8, "100 eV": 14.3, "200 eV": 11.2, "500 eV": 6.48, "1000 eV": 3.91}, "its_peak": {"eV": 72, "Å²": 14.8}, "BEB_rate_coefficient_for_Maxwellian_electrons_m³_per_s": {"kT = 2 eV": {"value": 3.9e-16, "with_the_methods'_highest_and_lowest_ionisation_energies": [3.6e-16, 4.9e-16]}, "kT = 3 eV": {"value": 3.1e-15, "with_the_methods'_highest_and_lowest_ionisation_energies": [3e-15, 3.6e-15]}, "kT = 5 eV": {"value": 2e-14, "with_the_methods'_highest_and_lowest_ionisation_energies": [1.9e-14, 2.2e-14]}, "kT = 10 eV": {"value": 1e-13, "with_the_methods'_highest_and_lowest_ionisation_energies": [1e-13, 1.1e-13]}}, "on_G₀W₀'s_levels": {"G₀W₀_levels_[binding_eV,kinetic_eV,electrons,make-up]": [[9.9, 32.7, 4, "61% C 2p"], [11.5, 38.0, 2, "42% C 2p, 25% N 2p"], [12.4, 27.6, 2, "56% C 2p, 43% H 1s"], [12.7, 26.8, 4, "58% C 2p, 39% H 1s"], [13.6, 24.6, 4, "57% C 2p, 34% H 1s"], [14.0, 25.5, 2, "57% C 2p, 26% H 1s"], [16.3, 36.1, 2, "48% N 2p, 21% C 2p"], [18.5, 37.1, 4, "64% N 2p, 31% H 1s"], [21.1, 33.7, 4, "48% C 2s, 35% H 1s"], [22.3, 32.4, 2, "47% C 2s, 32% H 1s"], [29.8, 49.8, 2, "59% N 2s, 31% H 1s"], [184.7, 296.3, 2, "99% B 1s", "DFT's"], [277.8, 435.5, 6, "99% C 1s", "DFT's"], [394.0, 601.3, 2, "100% N 1s", "DFT's"]], "BEB_cross_section_Å²": {"10 eV": 0.0256, "12 eV": 0.61, "15 eV": 2.5, "20 eV": 6.12, "30 eV": 11.3, "50 eV": 15.3, "70 eV": 16.0, "100 eV": 15.4, "200 eV": 12.0, "500 eV": 6.9, "1000 eV": 4.16}, "its_peak": {"eV": 70, "Å²": 16.0}, "BEB_rate_coefficient_for_Maxwellian_electrons_m³_per_s": {"kT = 2 eV": 3.9e-16, "kT = 3 eV": 3.3e-15, "kT = 5 eV": 2.2e-14, "kT = 10 eV": 1.1e-13}, "agreement": "Its first level, at 9.90 eV, is 3% above ωB97M-V's vertical ionisation energy. Its peak is 8% above that on Hartree–Fock's levels, and its rate at kT = 3 eV is 6% above theirs."}, "in_ωB97M-V": {"dipole_moment_D": 4.53, "mean_polarisability_Å³": 10.3}, "atoms_in_ωB97X-D3(BJ)_Å": "B 0.000 0.000 0.000; C 1.102 -0.995 -0.652; H 1.153 -1.932 -0.071; H 0.866 -1.292 -1.692; H 2.127 -0.578 -0.653; C -1.527 -0.533 -0.117; H -2.277 0.197 0.243; H -1.658 -1.437 0.501; H -1.816 -0.819 -1.147; C 0.397 0.558 1.470; H 1.408 1.007 1.512; H -0.313 1.310 1.862; H 0.400 -0.271 2.199; N 0.040 1.373 -0.992; H -0.198 1.128 -1.949; H 0.968 1.789 -0.987; H -0.625 2.069 -0.663", "run_times": ["ωB97X-D3(BJ) relaxations of a neutral species, with its vibrations, and its single points in four functionals and with spin–orbit coupling, and its ions at that structure, its Hartree–Fock orbitals and its dipole in small fields, in PySCF (17 atoms): 355 s on 4 vCPUs (AMD EPYC).", "ωB97X-D3(BJ) single points of a neutral and its cation, with the neutral's Hartree–Fock orbitals and G0W0 levels, in PySCF (17 atoms): 54 s on 4 vCPUs (AMD EPYC)."]}